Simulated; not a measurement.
{"formula": "BaScMgPt2", "space_group": "I-4m2", "property": "optical response and colour of a metal", "method": {"name": "r²SCAN", "program": "dft", "known_error": "In our tests on 21 metals, its reflectance near 633 nm missed the measured one by 4 percentage points in the median, but by 19 to 28 in copper, TiN and AuAl₂, and in an earlier test by 38 in VN."}, "notes": ["The spectrum is that of independent particles, without local fields or spin–orbit coupling. The free electrons' damping isn't calculated, but taken as 0.1 eV. The transitions between bands are smeared by 0.1 eV, and their lifetimes, which would smooth peaks and dips, are left out.", "A reflectance is a flat surface's at normal incidence, and the colour is that of its mirror reflection in daylight. They and ε are means over polarisations. The film is free-standing and has that mean ε, and the sunlight is AM1.5G. The sphere is far smaller than the wavelength, and a value for a range is a mean over photon energy. The dip is the lowest clear local minimum from 390 to 750 nm, and its place is only rough.", "The lowest plasmon is taken as the first energy at which ε₁ rises through zero with an ε₂ under 2, or under 5 if that zero is sharp. The strongest peak of energy loss can lie far higher."], "values": {"unscreened_plasma_energy_of_free_electrons_eV": 3.35, "least_unscreened_plasma_energy_over_polarisations_eV": 3.04, "polarisation_of_plasmon_and_onset": "along c", "lowest_plasmon_eV": 7.73, "interband_onset_eV": null, "reflectance_percent": {"450 nm": 41, "550 nm": 42, "633 nm": 54, "650 nm": 54}, "permittivity_at_633_nm": {"ε1": -3.6, "ε2": 13}, "dip_in_reflectance": {"wavelength_nm": 500, "reflectance_percent": 32}, "interband_ε2": {"0.5 eV": 37, "0.75 eV": 39, "1 eV": 37, "1.25 eV": 23, "1.5 eV": 20, "2 eV": 12, "3 eV": 9.1, "5 eV": 6.5}, "plasmonic_quality_−ε1/ε2_at_633_nm": 0.28, "colour_CIELAB": {"L*": 72, "a*": 11, "b*": 5, "C*": 12}, "sunlight_absorbed_by_an_opaque_piece_percent": 46, "daylight_through_a_10_nm_film_percent": 42, "width_of_hyperbolic_range_eV": 0.0, "absorption_of_a_small_sphere_in_water_um2_per_um3": {"400 to 700 nm": 21, "700 to 1350 nm": 6.6}, "mean_interband_ε2_from_800_to_2500_nm": 31}, "structure": {"cell": {"a": 4.421, "c": 12.015}, "sites": [["Ba", "2a", 0, 0, 0], ["Sc", "2c", 0, 0.5, 0.25], ["Mg", "2d", 0, 0.5, 0.75], ["Pt", "4e", 0, 0, 0.3822]], "relaxed_in": "r²SCAN", "starting_structure": "a calculated one from the Alexandria database"}, "ground_state": {"method": "r²SCAN", "program": "dft", "energy_above_hull_meV_per_atom": 42, "magnetic_order": "none"}, "notes_on_the_results": {"notes": ["The free electrons' plasma energy is 3.35 eV (3.0 across c and 3.9 along c). The plasmon is given for light polarised along c, where the crystal conducts best. That polarisation's ε₁ first rises through zero at 1.81 eV, but with an ε₂ of 17 that is too damped to count as a plasmon. The lowest zero that is sharp, or has little loss, is the plasmon at 7.73 eV. By axis, the lowest plasmons are: none under 8 eV (a zero at 0.57 eV is too damped) across c and 7.73 eV (a zero at 1.81 eV is too damped) along c.", "Up to 8 eV, the mean ε₂ of the transitions between bands has a local peak of 12 at 3.5 eV. For light polarised along c, the ε₂ of the transitions between bands is already over 1 at 0.3 eV, the lowest energy that is looked at, so no onset is given. A clear window, in which it stays under 1 just above the plasmon, is looked for only where the plasmon lies under 5 eV.", "Between 0.5 and 5 eV, a small sphere of it in water absorbs with its most prominent peak at 2.32 eV, where its cross-section for each volume is 27 μm² per μm³ and ε is −0.61 + 6.3i for the polarisation that absorbs most. By 5 eV that cross-section has risen further, to 78. The sphere's plasmon needs ε₁ near −3.5 and a small ε₂.", "From 2.67 eV to 4.07 eV, ε₁ is negative for one polarisation and positive for another, and that is the widest of several such stretches. But to count as hyperbolic it has to be larger in size than ε₂ in both, and no such range is 0.05 eV wide. Within that stretch it comes nearest at 3.50 eV, where ε is 3.2 + 10i across c and −4.9 + 15i along c."]}, "run_times": {"this_property": ["r²SCAN single point with independent-particle optics (5 atoms, 512 k-points, 89 bands, k·p interpolation between the k-points): 55 s on 4 vCPUs (AMD EPYC)."]}}